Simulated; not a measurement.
{"formula": "FrLaMnSe3", "space_group": "Cmcm", "property": "band gap", "method": {"name": "HSE06, without phonons or spin–orbit coupling, but for the values that name the coupling", "program": "dft", "known_error": "In our tests on eight chalcogenides of divalent manganese, HSE06 missed the measured gap by 0.3 eV on average, and was about 1 eV too narrow in the one oxide."}, "notes": ["Whether the gap is direct is judged in the zone of the magnetic cell, which is twice as large as the crystal's primitive cell and folds its bands.", "Excitations within a partly filled d shell can absorb light far below this gap.", "That is with the moments along c, and is only an estimate, since a magnet's band edges may be other states in the two methods.", "The remaining notes are on the crystal's structure and ground state.", "Nearly all the compounds of Fr from which the hull is built are copies of like elements' compounds, so a missing competing phase is likelier than usual.", "r²SCAN+rVV10 can choose the wrong magnetic order, or give one to a crystal that really has none."], "values": {"band_gap_eV": 2.9, "gap_type": "indirect, but nearly direct", "least_direct_gap_eV": 2.91, "band_gap_with_spin_orbit_eV": 2.88}, "structure": {"cell": {"a": 4.37, "b": 15.916, "c": 11.599}, "sites": [["Fr", "4c", 0, 0.2615, 0.25], ["La", "4a", 0, 0, 0], ["Mn", "4c", 0, 0.5406, 0.25], ["Se", "4c", 0, 0.9507, 0.25], ["Se", "8f", 0, 0.379, 0.5654]], "relaxed_in": "r²SCAN+rVV10", "starting_structure": "a guess, made by putting other elements into another crystal's structure, with its cell estimated from like compounds, by learned potentials and a fit to DFT's volumes"}, "ground_state": {"method": "r²SCAN+rVV10", "program": "dft", "energy_above_hull_meV_per_atom": 18, "band_gap_eV": 2.05, "band_gap_with_spin_orbit_eV": 2.03, "magnetic_order": "antiferromagnetic"}, "notes_on_the_results": {"notes": ["The gap with spin–orbit coupling is HSE06's, less the 0.02 eV that the coupling takes from the gap in r²SCAN+rVV10 on this structure."]}, "run_times": {"this_property": ["HSE06 single point with band energies (24 atoms, 6 k-points, bands at 3 k-points, spin-polarised): 73 s on 32 vCPUs (Intel Xeon)."]}}